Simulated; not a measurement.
{"material": "amorphous SiO₂/largely crystalline HfO₂ with an oxide layer of 75% Lu and 25% Nb", "family": "dipole layers between amorphous silica and largely crystalline hafnia", "design": {"dopant": "Lu", "codopant": "Nb", "share": 25}, "added_cations_1e14_per_cm2": {"Lu": 5.44, "Nb": 1.81}, "method": "Learned potentials made this structure. NEP89 quenched the two films, and PET-MAD relaxed them, and then, with every mass set to 25 u, melted the middle of the stack at 5000 K, held it at 3200 K for 4.5 ps, cooled it to 1400 K in 9 ps and then to 100 K, and relaxed it. r²SCAN at 500 eV (PAW, Γ point, dipole correction) then relaxed it for up to 12 steps, towards 0.12 eV/Å. Atoms tagged 0 stayed where the potentials put them, and those tagged 2 moved as one body. The undoped stacks' and crystalline oxides' values were calculated beforehand in the DFT code, with the same PAW files. A threshold shift is the vacuum step of a blank, which is the same stack with a layer of HfO₂, less this stack's.", "check_against_measurements": "This method missed its check: for six elements, differences between mean shifts were 0.32 V off, where 0.25 was allowed and predicting no change gives 0.44. That supports a large change's direction, and not its size. The other quantities are unchecked. No measured shift was compared for Lu. No measured shift was compared for Nb.", "limits": "There is no silicon channel, gate metal or fixed charge, and the layer was put at the interface by hand. The potentials have no explicit long-range electrostatics. PET-MAD's energies favour large dipoles more than r²SCAN's do, so it probably exaggerates differences between layers. The slab's free faces can set its gap. The melt's height is fixed by an assumed volume for each oxide, which the added thickness mostly repeats.", "note": "This is one small glass. Its step scatters from glass to glass by 0.6 to 1.2 V, depending on the layer, so only the mean of many is a prediction. A state's shares are as the DFT code divides it among the atoms, and another division would give other shares.", "zero_of_the_shifts": "The blank only adds HfO₂ to HfO₂, which should shift nothing, yet its vacuum step lies 0.26 ± 0.05 V from that of the stack with no layer, for an unknown cause. So the zero of these shifts is unsure by about that much, and those from the blank were mostly more negative than the measured ones. This layer's mean shift is negative from the blank and positive from the stack with no layer, so the calculation doesn't show which way it moves a threshold.", "threshold_shift_of_all_cells_V": {"mean": -0.088, "standard_error": 0.078, "cells": 126, "mean_from_the_stack_with_no_layer": 0.186}, "r2SCAN": {"vacuum_step_hafnia_less_silica_eV": -1.244, "slab_gap_eV": 3.652, "highest_filled_state_shares": {"O": 0.92, "Si": 0.01, "Hf": 0.03, "Lu": 0.04, "Nb": 0.0}, "lowest_empty_state_shares": {"O": 0.34, "Si": 0.0, "Hf": 0.09, "Lu": 0.01, "Nb": 0.56}, "threshold_shift_V": -0.43, "largest_force_left_eV_per_angstrom": 0.101, "dopants": {"Lu": {"effective_coordination_number": 5.79, "oxygen_bond_angstrom": 2.252, "share_of_its_oxygens_on_Si": 0.44, "share_of_its_oxygens_on_Hf": 0.56}, "Nb": {"effective_coordination_number": 4.6, "oxygen_bond_angstrom": 1.9, "share_of_its_oxygens_on_Si": 0.0, "share_of_its_oxygens_on_Hf": 0.9}}, "Si_O_Si_bridges": 43, "oxygens_on_one_Si": 10, "O_O_bonds": 0}, "structure_from_the_learned_potentials": {"cell_angstrom": [10.5, 10.5, 29.0], "elements": "O O O Si O O O Si Si Si O O O O Si O O O O O O O O O O Si Si O O O Si Si O Si O O Si O O O Si Si Si O Si O O Si O O O O O O O O Si O Si O O Si Si O Si O Si Si O Si O O O Hf O O Hf O O Hf O O O Hf O O Hf Hf Hf O O Hf Hf O O O Hf Hf O O O O O O O Hf O Hf Hf Hf O O O O O O O Hf O O Hf O O Hf O Hf O O O Hf Hf O Hf O O O O O O O O Hf Hf O O O O Lu O O Nb Lu O Lu O O O Lu O Lu O O O Nb O Lu", "tags": "1001110110101101100000101001101011100010000010100111001000101100001101112212211111121222211122112122221221111212122211112211211111112121122221211111111111111111111111", "positions_angstrom": [[8.946, 10.412, 11.55], [8.244, 7.063, 5.043], [1.873, 1.411, 6.862], [2.244, 4.61, 10.559], [3.549, 6.496, 13.22], [2.444, 6.073, 9.925], [1.326, 9.439, 7.131], [7.537, 6.406, 10.775], [10.334, 2.991, 9.367], [7.905, 9.722, 8.338], [7.737, 2.359, 11.772], [9.821, 8.393, 6.321], [8.244, 7.881, 10.926], [9.161, 6.243, 15.571], [4.308, 3.884, 6.251], [1.579, 0.048, 12.066], [5.884, 2.834, 9.922], [9.495, 9.501, 8.668], [7.973, 9.884, 5.128], [5.726, 4.216, 5.528], [7.394, 2.097, 5.395], [3.8, 10.243, 7.356], [0.863, 0.414, 14.764], [7.485, 3.846, 7.445], [7.447, 5.958, 9.202], [7.238, 3.66, 5.832], [0.405, 1.994, 6.612], [1.259, 3.636, 9.753], [6.061, 6.508, 11.511], [1.698, 5.361, 7.598], [6.197, 0.36, 13.385], [2.68, 9.256, 7.979], [3.674, 3.89, 10.448], [2.424, 9.318, 11.272], [10.041, 1.966, 10.538], [7.784, 0.582, 7.458], [1.443, 4.853, 6.068], [3.001, 4.612, 5.557], [5.448, 3.666, 12.421], [8.394, 4.509, 5.053], [8.338, 4.94, 8.303], [3.43, 1.327, 7.252], [1.965, 6.646, 8.537], [0.536, 7.417, 8.594], [7.772, 9.387, 11.163], [4.382, 4.26, 7.855], [9.311, 4.203, 9.321], [0.031, 8.687, 7.724], [7.431, 8.528, 7.3], [2.364, 9.55, 9.612], [3.386, 10.102, 16.413], [5.485, 1.168, 12.162], [0.649, 3.451, 5.975], [0.347, 5.81, 5.264], [7.105, 9.857, 9.738], [4.195, 2.248, 6.164], [9.213, 5.822, 5.579], [9.158, 5.789, 7.206], [6.105, 2.515, 11.507], [9.852, 1.128, 5.731], [3.913, 9.193, 11.81], [1.132, 1.041, 13.277], [8.248, 0.815, 5.904], [3.086, 7.684, 7.919], [8.273, 8.459, 5.885], [10.147, 2.132, 8.007], [2.01, 6.628, 12.697], [4.485, 3.274, 9.188], [3.798, 1.894, 8.724], [9.115, 1.5, 11.727], [1.688, 7.888, 11.708], [5.215, 10.006, 14.334], [9.262, 0.901, 21.681], [5.338, 9.738, 22.382], [5.853, 0.604, 17.445], [4.064, 2.595, 23.579], [5.537, 6.058, 22.069], [7.491, 9.142, 19.099], [7.394, 4.981, 18.876], [0.897, 4.278, 19.058], [9.413, 3.575, 18.617], [3.41, 5.969, 18.472], [7.982, 3.384, 16.088], [2.958, 7.621, 23.326], [7.521, 8.943, 16.268], [1.17, 4.271, 21.886], [5.431, 2.525, 22.039], [7.891, 0.858, 23.217], [0.5, 6.267, 21.869], [10.167, 9.968, 19.497], [5.2, 9.409, 20.232], [7.736, 3.351, 19.874], [2.717, 4.274, 23.189], [3.518, 9.576, 23.774], [9.002, 3.733, 21.37], [9.622, 7.794, 21.31], [0.099, 2.469, 22.146], [3.982, 7.708, 19.559], [6.137, 8.007, 22.871], [6.986, 5.846, 23.567], [3.924, 4.178, 21.544], [6.452, 4.244, 21.662], [7.122, 1.278, 14.377], [8.852, 9.379, 23.18], [1.263, 8.216, 22.416], [8.73, 4.982, 17.22], [1.381, 0.428, 17.712], [6.376, 0.362, 19.34], [4.272, 4.258, 19.28], [8.113, 7.48, 22.741], [5.492, 4.594, 14.862], [9.26, 2.528, 23.699], [2.336, 8.677, 19.047], [1.586, 2.604, 23.751], [1.688, 6.03, 23.63], [1.242, 0.612, 22.211], [2.606, 5.002, 15.481], [6.976, 7.051, 19.053], [2.629, 3.403, 18.722], [7.302, 6.844, 21.015], [10.349, 9.708, 21.618], [3.991, 7.648, 21.668], [5.249, 7.99, 17.991], [5.307, 9.477, 16.3], [6.275, 10.415, 23.957], [5.869, 2.979, 15.961], [8.101, 1.475, 19.221], [0.529, 2.392, 20.059], [8.772, 7.041, 18.154], [1.103, 6.361, 15.817], [10.177, 1.459, 18.461], [5.247, 6.072, 19.992], [8.024, 4.172, 23.064], [5.135, 3.979, 17.486], [6.555, 0.797, 21.652], [0.93, 5.976, 19.973], [2.654, 7.536, 16.367], [6.785, 2.611, 23.547], [9.416, 5.904, 23.077], [3.941, 0.799, 21.703], [4.142, 5.886, 23.588], [9.174, 9.056, 17.976], [2.817, 0.994, 23.35], [9.129, 0.326, 17.031], [2.087, 2.307, 13.596], [5.71, 2.56, 19.87], [0.316, 5.183, 17.292], [4.36, 6.014, 16.443], [1.882, 5.011, 12.098], [10.022, 1.66, 13.089], [1.946, 9.157, 17.319], [9.234, 1.584, 15.35], [8.317, 5.299, 11.638], [3.544, 3.954, 13.789], [6.792, 6.052, 16.802], [7.188, 7.075, 13.737], [4.131, 2.352, 15.296], [5.106, 7.965, 12.994], [6.806, 9.55, 12.484], [6.856, 5.092, 13.032], [0.29, 8.332, 16.818], [5.334, 7.65, 15.343], [0.937, 6.681, 13.892], [7.509, 7.235, 15.524], [0.248, 2.42, 16.675], [2.186, 1.629, 15.992]]}, "structure_after_r2SCAN": {"cell_angstrom": [10.5, 10.5, 29.0], "elements": "O O O Si O O O Si Si Si O O O O Si O O O O O O O O O O Si Si O O O Si Si O Si O O Si O O O Si Si Si O Si O O Si O O O O O O O O Si O Si O O Si Si O Si O Si Si O Si O O O Hf O O Hf O O Hf O O O Hf O O Hf Hf Hf O O Hf Hf O O O Hf Hf O O O O O O O Hf O Hf Hf Hf O O O O O O O Hf O O Hf O O Hf O Hf O O O Hf Hf O Hf O O O O O O O O Hf Hf O O O O Lu O O Nb Lu O Lu O O O Lu O Lu O O O Nb O Lu", "tags": "1001110110101101100000101001101011100010000010100111001000101100001101112212211111121222211122112122221221111212122211112211211111112121122221211111111111111111111111", "positions_angstrom": [[8.948, 10.37, 11.497], [8.244, 7.063, 5.043], [1.873, 1.411, 6.862], [2.251, 4.573, 10.514], [3.54, 6.346, 13.145], [2.466, 6.043, 9.904], [1.326, 9.439, 7.131], [7.566, 6.336, 10.771], [10.35, 2.989, 9.356], [7.905, 9.722, 8.338], [7.767, 2.319, 11.767], [9.821, 8.393, 6.321], [8.25, 7.822, 10.887], [9.148, 5.927, 15.458], [4.308, 3.884, 6.251], [1.618, -0.044, 12.033], [5.903, 2.773, 9.897], [9.495, 9.501, 8.668], [7.973, 9.884, 5.128], [5.726, 4.216, 5.528], [7.394, 2.097, 5.395], [3.8, 10.243, 7.356], [0.902, 0.288, 14.709], [7.485, 3.846, 7.445], [7.424, 5.925, 9.195], [7.238, 3.66, 5.832], [0.405, 1.994, 6.612], [1.311, 3.588, 9.669], [6.109, 6.351, 11.525], [1.698, 5.361, 7.598], [6.193, 0.206, 13.35], [2.68, 9.256, 7.979], [3.7, 3.877, 10.453], [2.456, 9.22, 11.259], [10.071, 1.975, 10.543], [7.784, 0.582, 7.458], [1.443, 4.853, 6.068], [3.001, 4.612, 5.557], [5.503, 3.552, 12.396], [8.394, 4.509, 5.053], [8.338, 4.94, 8.303], [3.43, 1.327, 7.252], [1.965, 6.646, 8.537], [0.536, 7.417, 8.594], [7.785, 9.323, 11.132], [4.382, 4.26, 7.855], [9.344, 4.214, 9.301], [0.031, 8.687, 7.724], [7.431, 8.528, 7.3], [2.376, 9.512, 9.613], [3.401, 9.868, 16.348], [5.534, 1.037, 12.104], [0.649, 3.451, 5.975], [0.347, 5.81, 5.264], [7.098, 9.83, 9.732], [4.195, 2.248, 6.164], [9.213, 5.822, 5.579], [9.158, 5.789, 7.206], [6.131, 2.403, 11.472], [9.852, 1.128, 5.731], [3.946, 9.044, 11.78], [1.163, 0.938, 13.236], [8.248, 0.815, 5.904], [3.086, 7.684, 7.919], [8.273, 8.459, 5.885], [10.147, 2.132, 8.007], [1.995, 6.525, 12.659], [4.503, 3.263, 9.185], [3.798, 1.894, 8.724], [9.143, 1.45, 11.701], [1.684, 7.811, 11.698], [5.233, 9.831, 14.298], [9.301, 0.553, 21.596], [5.377, 9.389, 22.297], [5.868, 0.294, 17.418], [4.103, 2.247, 23.494], [5.576, 5.71, 21.984], [7.537, 8.859, 19.03], [7.455, 4.714, 18.804], [0.951, 3.961, 18.906], [9.445, 3.296, 18.55], [3.415, 5.645, 18.412], [8.019, 3.146, 15.999], [2.997, 7.272, 23.241], [7.529, 8.719, 16.21], [1.209, 3.923, 21.801], [5.47, 2.176, 21.954], [7.93, 0.51, 23.132], [0.539, 5.919, 21.784], [10.198, 9.662, 19.407], [5.262, 9.042, 20.158], [7.76, 3.07, 19.786], [2.756, 3.926, 23.104], [3.558, 9.227, 23.689], [9.032, 3.374, 21.288], [9.661, 7.45, 21.217], [0.138, 2.121, 22.061], [3.989, 7.384, 19.481], [6.176, 7.658, 22.786], [7.025, 5.497, 23.482], [3.963, 3.83, 21.459], [6.491, 3.895, 21.577], [7.126, 1.127, 14.329], [8.891, 9.031, 23.095], [1.302, 7.867, 22.331], [8.761, 4.719, 17.142], [1.425, 0.189, 17.658], [6.411, 0.061, 19.298], [4.302, 3.929, 19.185], [8.152, 7.131, 22.656], [5.531, 4.415, 14.806], [9.299, 2.18, 23.614], [2.38, 8.417, 19.002], [1.626, 2.256, 23.666], [1.727, 5.681, 23.545], [1.281, 0.264, 22.126], [2.639, 4.805, 15.415], [6.99, 6.776, 18.984], [2.684, 3.07, 18.553], [7.34, 6.508, 20.929], [10.388, 9.36, 21.533], [4.03, 7.3, 21.583], [5.247, 7.683, 17.907], [5.309, 9.218, 16.25], [6.314, 10.067, 23.872], [5.913, 2.762, 15.839], [8.136, 1.184, 19.149], [0.596, 2.094, 19.972], [8.753, 6.789, 17.985], [1.152, 6.15, 15.769], [10.203, 1.173, 18.415], [5.285, 5.744, 19.899], [8.063, 3.823, 22.98], [5.198, 3.674, 17.42], [6.594, 0.448, 21.568], [0.984, 5.618, 19.889], [2.712, 7.302, 16.349], [6.824, 2.262, 23.462], [9.455, 5.556, 22.992], [3.98, 0.45, 21.618], [4.182, 5.538, 23.503], [9.187, 8.798, 17.872], [2.856, 0.646, 23.265], [9.185, 0.066, 16.93], [2.107, 2.204, 13.533], [5.747, 2.226, 19.792], [0.336, 4.954, 17.213], [4.421, 5.774, 16.4], [1.811, 4.935, 12.034], [10.048, 1.556, 13.067], [1.975, 8.915, 17.277], [9.297, 1.389, 15.305], [8.417, 5.248, 11.585], [3.574, 3.815, 13.714], [6.786, 5.786, 16.735], [7.251, 6.902, 13.7], [4.176, 2.153, 15.178], [5.138, 7.768, 12.958], [6.838, 9.423, 12.464], [7.026, 4.885, 13.029], [0.33, 8.086, 16.738], [5.368, 7.415, 15.262], [0.942, 6.57, 13.872], [7.531, 6.996, 15.496], [0.291, 2.202, 16.664], [2.258, 1.427, 15.988]]}, "run_times": ["melt and quench of 2 cells with the learned potential PET-MAD, 64 runs (166 atoms): 3,004 to 6,030 s each on 4 vCPUs (AMD EPYC).", "r²SCAN relaxation, 127 runs (166 atoms): 113 to 1,209 s each on 16 vCPUs (AMD EPYC, Intel Xeon).", "HSE06 single point, 4 runs (166 atoms): 428 to 587 s each on 16 vCPUs (AMD EPYC)."]}